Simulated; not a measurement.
{"formula": "RbTlGeSeS2", "space_group": "C2/m", "property": "spin–orbit splittings at the band edges", "method": {"name": "r²SCAN with spin–orbit coupling", "program": "dft", "known_error": "In our tests on 11 semiconductors with no atom heavier than tellurium, r²SCAN's split-off energies were typically 5% under the measured ones (in Carrier and Wei, arXiv:cond-mat/0403409), while its gaps are usually too narrow, and its spin splittings have had only one test against measurement (Sakano et al., arXiv:1205.3005)."}, "notes": ["The bands, and so the gap, were made self-consistent with spin–orbit coupling, with no atom moved.", "The crystal has an inversion, which with time reversal keeps every level twofold, so no band's spins are split.", "Coordinates of k are in the reciprocal axes of the conventional cell.", "The remaining notes are on the crystal's structure and ground state.", "The gap in r²SCAN+rVV10 is typically 20 to 30% too narrow, by our tests."], "structure": {"cell": {"a": 13.052, "b": 6.784, "c": 9.639, "beta": 124.85}, "sites": [["Rb", "4i", 0.216, 0, 0.8412], ["Tl", "4i", 0.4038, 0, 0.6113], ["Ge", "4i", 0.116, 0, 0.1867], ["Se", "4i", 0.106, 0, 0.4176], ["S", "4g", 0, 0.2468, 0], ["S", "4i", 0.3036, 0, 0.245]], "relaxed_in": "r²SCAN+rVV10", "starting_structure": "a calculated one from the Open Quantum Materials Database"}, "values": {"r²SCAN_gap_without_the_coupling_eV": 1.84, "r²SCAN_gap_with_the_coupling_eV": 1.8, "valence_top_at": "near k = (0.46, 0.47, −0.15)", "conduction_bottom_at": "near k = (0, 0, 0.33)", "valence_spin_splitting_meV": 0, "valence_spin_splitting_coefficient_α_eV_Å": 0, "conduction_spin_splitting_meV": 0, "conduction_spin_splitting_coefficient_α_eV_Å": 0}, "ground_state": {"method": "r²SCAN+rVV10", "program": "dft", "energy_above_hull_meV_per_atom": 0, "magnetic_order": "none"}, "notes_on_the_results": {"notes": ["Without the coupling, neither edge is a threefold level that lies clear of the other bands, so no split-off energy is given."]}, "run_times": {"this_property": ["r²SCAN single point, 2 runs (12 atoms): 10 s (36 k-points) and 21 s (120 k-points) on 4 vCPUs (Intel Xeon).", "r²SCAN single point with band energies, 2 runs (12 atoms, 36 k-points): 8 s (bands at 51 k-points) and 10 s (bands at 70 k-points) on 16 vCPUs (AMD EPYC).", "r²SCAN single point with band energies (12 atoms, 36 k-points, bands at 37 k-points): 18 s on 4 vCPUs (Intel Xeon).", "r²SCAN+SOC single point with band energies (12 atoms, 36 k-points, with a search for the band edges over many further k-points): 18 s on 16 vCPUs (AMD EPYC).", "Together these used 13 vCPU-minutes."]}}